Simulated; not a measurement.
{"formula": "La3Zn", "space_group": "Immm", "property": "relaxed structure and formation energy", "method": {"name": "r²SCAN", "program": "dft", "known_error": "On alloys and other crystals with few anions or none in our tests, it missed measured formation enthalpies by 0.05 eV per atom and volumes by 1.5% on average. Its competing phases and elements may have used any of our builds. Put on one zero, their energies agreed within 0.13 meV per atom in nine of ten, but about one magnetic run in fifty ended in another state."}, "notes": ["A learned potential took the relaxation's first steps, and DFT finished it. No distortion of lower symmetry was looked for, except any that an order of spins or orbitals brings, so the crystal may be unstable against one.", "The hull is built from a list of measured and predicted phases of these elements, in the same method. Most of those were relaxed by a learned potential and then loosely by DFT, which in a few left the potential's cell as it was.", "The states at the Fermi level are averaged over about 0.1 eV.", "A label such as La1 counts that element's sites, in the structure's order.", "The formation energy is relative to double hcp La and hcp Zn."], "values": {"formation_energy_eV_per_atom": -0.157, "energy_above_hull_meV_per_atom": 24, "cohesive_energy_eV_per_atom": 3.47, "band_gap_eV": 0.0, "states_at_fermi_level_per_eV_per_atom": 1.05, "unenhanced_sommerfeld_coefficient_mJ_per_K2_per_mol_of_atoms": 2.48, "density_g_per_cm3": 6.23, "volume_Å3_per_atom": 32.12, "magnetic_order": "none", "dimensions_of_bonding": 3, "is_polar": false, "nearest_neighbours_Å": {"La–Zn": 3.17}, "neighbours": {"La1": "4 Zn at 3.36 Å and 10 La (4 at 3.70, 2 at 3.90 and 4 at 4.03 Å)", "La2": "2 Zn at 3.17 Å (76° apart) and 10 La at 3.51 to 4.03 Å", "Zn": "8 La (4 at 3.17 and 4 at 3.36 Å) [cube]"}, "shortest_distances_of_other_pairs_Å": {"Zn–Zn": 3.9}, "lowest_mixture_of_other_formulas": [{"formula": "La2Zn", "space_group": "I4/mmm", "share_of_atoms": 0.75, "formation_energy_eV_per_atom": -0.242, "structure_is_by_analogy": true}, {"formula": "La", "share_of_atoms": 0.25}], "energy_above_that_mixture_meV_per_atom": 24}, "structure": {"cell": {"a": 3.902, "b": 5.469, "c": 12.042}, "sites": [["La", "2a", 0, 0, 0], ["La", "4j", 0.5, 0, 0.2927], ["Zn", "2c", 0.5, 0.5, 0]], "relaxed_in": "r²SCAN", "before_relaxation": {"source": "a calculated one from the Alexandria database", "space_group": "Immm", "cell": {"a": 3.877, "b": 5.557, "c": 11.846}, "sites": [["La", "2a", 0, 0, 0], ["La", "4j", 0.5, 0, 0.2879], ["Zn", "2c", 0.5, 0.5, 0]]}}, "notes_on_the_results": {"notes": ["Another structure of this formula, one from Alexandria in space group P4/mmm, lies 5 meV per atom below the crystal. That structure has a formation energy of −0.162 eV per atom and 31.6 Å³ per atom, and is listed with 4 atoms in its primitive cell. On its own mesh of k-points, that structure's gap is zero in r²SCAN.", "No lower state came from starting with parallel or opposed spins."]}, "run_times": {"relaxation_and_ground_state": ["The learned potential PET-MAD, first guess at the structure, which DFT may not use (4 atoms): 13 s on 4 vCPUs (AMD EPYC).", "r²SCAN single point, 15 runs: from 5 s (4 atoms, 320 k-points, light settings) to 23 s (8 atoms, 160 k-points, spin-polarised, light settings) on 4 vCPUs (AMD EPYC), summing to 3.0 min.", "r²SCAN single point, 3 runs (8 atoms, spin-polarised, light settings): from 10 s (200 k-points) to 11 s (216 k-points) on 16 vCPUs (AMD EPYC), summing to 31 s.", "r²SCAN relaxation (4 atoms, 320 k-points, 6 steps): 14 s on 4 vCPUs (AMD EPYC).", "r²SCAN relaxation (4 atoms, 1,728 k-points, 4 steps): 20 s on 16 vCPUs (AMD EPYC).", "r²SCAN single point with band energies (4 atoms, 360 k-points, bands at 249 k-points): 17 s on 4 vCPUs (AMD EPYC).", "Together these used 29 vCPU-minutes."]}}